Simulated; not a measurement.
{"formula": "LiAgFeBr5", "space_group": "C2/c", "property": "magnetic ordering temperature, exchange couplings and magnons", "method": {"name": "r²SCAN+U+rVV10 (U = 2.5 eV on Fe) fit to collinear orders' energies, with a classical Monte Carlo", "program": "The DFT code and UppASD 6.0.2", "known_error": "On oxides and fluorides with a U it was mostly too low, and came within a quarter of the measured ordering temperature for 7 of 9 in our first test but only 1 of 11 in a second, where it gave 0.1 to 2 times the measured one, and it was far too high for a ferromagnetic iodide."}, "notes": ["The couplings are from the energies of collinear orders, with the relaxed crystal held. 15 runs were made, in cells of up to 32 atoms. The k-meshes have 12 to 30 points.", "The magnons are from linear spin-wave theory without anisotropy.", "The Curie–Weiss temperature is much rougher than an ordering temperature, and can have the wrong sign where couplings compete.", "A coupling's neighbours are the number of such pairs that an atom of its first site has, on average.", "With the same couplings, quantum spins S would have mean-field and Curie–Weiss temperatures (S + 1)/S times as large as these classical ones.", "With a U the couplings and magnons may still be too strong. Classical spins order too low, which can hide that in the temperature.", "The remaining notes are on the crystal's structure and ground state.", "In our tests on five chlorides and bromides, the gap in r²SCAN with a U was up to 1.5 eV too narrow.", "r²SCAN+U+rVV10 can choose the wrong magnetic order, or give one to a crystal that really has none."], "caution": "Some of these results are doubtful; see the notes after them.", "structure": {"cell": {"a": 9.827, "b": 10.573, "c": 9.385, "beta": 113.32}, "sites": [["Li", "4a", 0, 0, 0], ["Ag", "4e", 0, 0.3467, 0.25], ["Fe", "4e", 0, 0.6624, 0.25], ["Br", "4e", 0, 0.1027, 0.25], ["Br", "8f", 0.138, 0.2126, 0.6508], ["Br", "8f", 0.1665, 0.4663, 0.9506]], "relaxed_in": "r²SCAN+U+rVV10 (U = 2.5 eV on Fe)", "starting_structure": "a calculated one from the Alexandria database"}, "values": {"neel_temperature_K": 25, "mean_field_temperature_K": 35, "curie_weiss_temperature_K": -28, "model_keeps_the_order": true, "magnon_bandwidth_meV": 4.0, "fastest_magnon_speed_km_per_s": 2.6, "slowest_magnon_speed_km_per_s": 0.9, "mean_spins_with_what_they_induce_μB": {"Fe": 5.0}, "chief_couplings": [{"pair": "Fe–Fe", "distance_Å": 5.81, "neighbours": 2, "spins": "parallel", "J_meV": 0.45}, {"pair": "Fe–Fe", "distance_Å": 7.22, "neighbours": 4, "spins": "opposed", "J_meV": -1.82}, {"pair": "Fe–Fe", "distance_Å": 8.24, "neighbours": 2, "spins": "opposed", "J_meV": -0.43}]}, "ground_state": {"method": "r²SCAN+U+rVV10", "program": "dft", "energy_above_hull_meV_per_atom": 76, "magnetic_order": "antiferromagnetic"}, "notes_on_the_results": {"notes": ["They are fitted to E = −Σ J e·e over pairs of unit vectors, so a positive J favours parallel spins. There are 6 couplings, out to 9.4 Å, which take in those of longer bonds. Of the couplings, 3 are too small to tell from none, and taken as none. The fit misses the energies by 0.51 meV per spin, where those energies span 8.6 meV per spin. So large a misfit could hide weak couplings that matter, so the results are rough.", "All of one atom's couplings add up to: Fe +9.02 meV. In such a sum each counts as positive where it favours this order. In the model, parallel spins lie 8.1 meV per spin above this order, with the structure held.", "In the model this order is stable against every small turn, so no spiral, canting or other order lies lower."]}, "run_times": {"this_property": ["r²SCAN+U+rVV10 single point, 15 runs (spin-polarised): from 7 s (16 atoms, 30 k-points) to 19 s (32 atoms, 18 k-points) on 16 vCPUs (AMD EPYC), summing to 2.9 min.", "UppASD, classical Heisenberg Monte Carlo temperature scan with the model's ground state and spin waves (4 spins and 16 couplings per cell, supercells of some thousands of spins): 23 s on 16 vCPUs (AMD EPYC).", "Together these used 52 vCPU-minutes."]}}